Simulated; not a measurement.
{"formula": "NiZnSb", "space_group": "F-43m", "property": "surface energy and work function", "of": {"face": "(1 1 0)", "termination": "NiZnSb, with NiZnSb at 2.08 Å beneath it as cut"}, "method": {"name": "r²SCAN on a slab", "program": "dft", "known_error": "In our r²SCAN tests, work functions were 0.2 eV too low on average and up to 0.7 (37 faces of 16 crystals), and five elements' mean surface energies within 21% of measurement; compounds' are untested."}, "notes": ["The slab has no spin, so any moment that Ni would take up at the face is left out.", "The surface stress is rough: in our test on one face of a metal, it went from 0.8 to 1.9 N/m with the mesh and the thickness.", "The cut breaks 16.4 Zn–Sb (2.94 Å), 8.2 Ni–Sb (2.55 Å) and 8.2 Ni–Zn (2.55 Å) bonds per nm², for the two new faces together.", "The slab is bare and stoichiometric. A learned potential (PET-OMat) chose its cut and starting positions, from which r²SCAN relaxed it. A reconstruction may have been missed, and no other thickness was tried.", "The values leave out spin–orbit coupling."], "values": {"surface_energy_J_per_m2": 1.05, "work_function_eV": 4.69, "tensile_surface_stress_averaged_over_directions_N_per_m": 0.9, "outer_atoms_move_out_from_slab_middle_A": {"Ni": -0.15, "Zn": -0.2, "Sb": 0.15}}, "structure": {"cell": {"a": 5.882}, "sites": [["Ni", "4a", 0, 0, 0], ["Zn", "4c", 0.25, 0.25, 0.25], ["Sb", "4d", 0.75, 0.75, 0.75]], "relaxed_in": "r²SCAN", "starting_structure": "a calculated one from the Materials Project", "slab": {"atoms": 24, "thickness_A": 16.6, "surface_cell": {"a": 4.16, "b": 5.88, "gamma": 90.0}}}, "ground_state": {"method": "r²SCAN", "program": "dft", "energy_above_hull_meV_per_atom": 0, "magnetic_order": "none"}, "notes_on_the_results": {"notes": ["Another cut of this face gives 1.09 J/m²."]}, "run_times": {"this_property": ["The learned potential PET-OMat, first guess at the structure, which DFT may not use (3 atoms): 13 s on 4 vCPUs (AMD EPYC).", "The learned potential PET-OMat, screening and relaxations of candidate slabs, 3 runs (at most 112 atoms): from 34 s (1 face) to 71 s (7 faces) on 16 vCPUs, summing to 2.6 min.", "r²SCAN relaxation in a fixed cell, 2 runs (cell with vacuum, 4 steps): 52 s (15 atoms, 81 k-points) and 1.9 min (30 atoms, 49 k-points) on 4 vCPUs (Intel Xeon 6975P-C).", "r²SCAN relaxation in a fixed cell, 3 runs (cell with vacuum, 4 steps): from 20 s (15 atoms, 81 k-points) to 1.9 min (48 atoms, 36 k-points) on 16 vCPUs (AMD EPYC), summing to 3.0 min.", "r²SCAN single point, 6 runs: from 28 s (3 atoms, 3,380 k-points) to 2.0 min (30 atoms, 100 k-points, cell with vacuum) on 4 vCPUs, summing to 6.6 min.", "r²SCAN single point, 4 runs: from 17 s (15 atoms, 169 k-points, cell with vacuum) to 3.5 min (48 atoms, 65 k-points, cell with vacuum) on 16 vCPUs (AMD EPYC), summing to 5.2 min.", "Together these used 3.5 vCPU-hours.", "These runs were for 5 cuts of its faces together."]}}